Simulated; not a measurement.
{"material": "R-3c Al₂O₃(01-12) on Im-3m W(100)", "what": "A dielectric film's permittivity, and the inverse capacitance of its ideal interface, calculated in r²SCAN+rVV10", "check_against_measurements": "The interface capacitance from this method failed its check against measurements, so it is only an ideal, abrupt interface's and shouldn't be taken for a real device's. On six measured capacitors it did worse than guessing, being about 60 m²/F too low for two of amorphous Al₂O₃, for which sapphire stood in, and from 7 too low to 9 too high for the others. The permittivities were far better than guessing, but also missed the bars that were set beforehand: the static one through a few crystals with soft modes, and the electronic one narrowly.", "cell": {"method": "Both lattices are from r²SCAN+rVV10 in VASP, and the electrode is strained to fit the film. This is the pair's smallest fit, whose faces needn't be those that would grow. The learned potential PET-MAD, with D3's dispersion, relaxed 32 placings and chose the endings and how the two lie. r²SCAN+rVV10 in our DFT code then relaxed the stack to 0.01 eV/Å, within any symmetry that it nearly had, and with the electrode's last 3 Å held where that potential left it. The DFT runs have no spin. It wasn't searched for unstable modes, and nothing tests whether the two would react.", "film": {"bulk_lattice_lengths_A": [4.749, 4.749, 12.952], "atoms": 140, "thickness_between_outer_atoms_A": 23.1, "plane_at_the_interface_before_relaxing": "4 Al and 4 O"}, "electrode": {"bulk_lattice_lengths_A": [3.159, 3.159, 3.159], "atoms": 35, "thickness_between_outer_atoms_A": 9.5, "plane_at_the_interface_before_relaxing": "5 W", "strain_in_the_plane": "+2.4% and −4.9%"}, "shortest_distance_across": "2.16 Å, from the electrode's W to the film's O"}, "definitions": "The permittivity is along the film's normal. For a film of thickness t, 1/C per area is t/(ε ε₀) plus this one interface's inverse capacitance, and a capacitor's other interface adds its own. t counts from where the film would begin if all its atoms had the density of its middle, and each Å by which that plane is moved into the film adds 11.29/ε m²/F. A negative value only means that the film acts thinner than t. The added oxide thickness is the same quantity in Å of SiO₂. The electrode's imperfect screening is included. A small part of that, the Fermi level's rise within its bands, was worked out from its levels outside the program. Here t counts from 1.15 Å above the electrode's highest atom. Our DFT code's own output counts t from the input's dielectric_boundary, midway between the two sides, and lacks that small part, so it prints another value.", "with_relaxed_ions": {"method": "r²SCAN+rVV10, on 4×4 k-points with 0.15 eV of Gaussian smearing. A charged sheet over the film draws in 3×10¹² electrons per cm², and the values come from a straight line through the potential's change in the film. The ions relax in its field, at 0 K, with the film free along its normal and in shear but clamped in its plane. Constant forces cancel those that the first relaxation left.", "program": "Our DFT code (PAW, 500 eV)", "known_error": "The permittivity was a median of 4% from measurements at room temperature, on 39 crystals, but four of the five measured above 30 came out 18 to 110% too high. The inverse capacitance failed its check, and in trials on about 40 stacks a thicker film, a tighter relaxation or an electrode's finer k-mesh moved it by up to 0.8 m²/F, but for one that then fell into another structure.", "errors_from_the_lines_bend_and_any_leak_alone": {"permittivity": 0.02, "inverse_capacitance_m2_per_F": 0.03}, "static_permittivity": 9.89, "inverse_interface_capacitance_m2_per_F": -1.4, "added_oxide_thickness_A": -0.5}, "with_frozen_ions": {"method": "r²SCAN+rVV10, on 4×4 k-points with 0.15 eV of Gaussian smearing. A charged sheet over the film draws in 3×10¹² electrons per cm², and the values come from a straight line through the potential's change in the film. The ions are frozen.", "program": "Our DFT code (PAW, 500 eV)", "known_error": "The permittivity was 5% too high on average, against 36 measured crystals. This inverse capacitance wasn't compared with measurements. A k-mesh twice as fine moved it by up to 0.3 m²/F on ten electrodes. VASP repeated it within 0.5 on five of the six stacks that had a value in both codes.", "errors_from_the_lines_bend_and_any_leak_alone": {"permittivity": 0.001, "inverse_capacitance_m2_per_F": 0.02}, "electronic_permittivity": 3.11, "inverse_interface_capacitance_m2_per_F": -1.2, "added_oxide_thickness_A": -0.4}, "bulk_crystal": {"method": "The dielectric response of the film's bulk crystal in r²SCAN+rVV10, along the film's normal, at 0 K and in a fixed cell", "program": "our DFT code", "known_error": "Against measurements, the electronic value was 5% too high on average (41 crystals). The static one was a median of 5% off (43), but up to 60% too high where a mode is soft, and over three times too high in rutile.", "pressure_at_this_lattice_GPa": 0.8, "static_permittivity": 9.78, "electronic_permittivity": 3.11}, "structure": {"about": "As relaxed above. The first 140 atoms are the film's.", "cell_in_the_plane_A": [[4.749, 5.115], [-4.749, 5.115]], "symbols": "O O Al Al O O Al Al O O O O Al Al O O Al Al O O O O Al Al O O Al Al O O O O Al Al O O Al Al O O O O Al Al O O Al Al O O O O Al Al O O Al Al O O O O Al Al O O Al Al O O O O Al Al O O Al Al O O O O Al Al O O Al Al O O O O Al Al O O Al Al O O O O Al Al O O Al Al O O O O Al Al O O Al Al O O O O Al Al O O Al Al O O O O Al Al O O Al Al O O W W W W W W W W W W W W W W W W W W W W W W W W W W W W W W W W W W W", "positions_A": "-1.62 6.81 40.26; -0.77 9.37 40.26; -0.14 5.92 39.85; 2.50 3.36 39.85; 1.44 4.84 39.34; 0.92 2.28 39.34; -2.40 6.27 38.57; 0.01 8.83 38.57; -0.74 5.54 38.12; -1.65 8.09 38.12; 0.72 3.80 36.85; -3.11 6.36 36.85; 2.36 3.03 36.45; 0.00 5.59 36.45; -0.93 7.03 35.74; 3.29 4.47 35.74; -0.01 8.47 35.05; -2.38 5.91 35.05; 1.63 2.59 34.70; -4.02 5.14 34.70; -1.66 6.00 33.34; -0.74 8.56 33.34; -0.01 5.23 32.99; 2.37 2.67 32.99; 1.45 4.12 32.28; 0.91 1.56 32.28; -2.38 5.56 31.57; -0.01 3.00 31.57; 4.01 4.79 31.21; -1.66 7.35 31.21; 0.72 3.09 29.87; -3.11 5.64 29.87; -2.38 7.43 29.51; -0.01 9.99 29.51; -0.93 6.32 28.80; 3.29 3.76 28.80; -0.01 2.65 28.09; -2.38 5.20 28.09; 1.64 1.88 27.74; 0.72 4.43 27.74; -1.66 5.29 26.39; -0.74 7.84 26.39; -0.01 9.64 26.03; -2.38 7.08 26.03; 1.45 3.40 25.32; -3.84 5.96 25.32; 2.36 4.84 24.61; -0.01 2.29 24.61; -0.73 9.20 24.26; -1.66 6.64 24.26; 0.72 2.37 22.91; 1.63 4.92 22.91; -2.39 6.72 22.56; -0.01 9.28 22.56; -0.93 5.60 21.84; -1.46 8.16 21.86; -0.01 1.93 21.12; 2.36 4.48 21.15; -3.10 6.29 20.76; 0.72 3.70 20.76; 3.09 4.57 19.45; -0.74 7.16 19.47; -0.03 8.91 19.10; -2.36 6.40 19.05; 1.42 2.69 18.27; -3.86 5.26 18.41; 2.38 4.13 17.59; -0.10 1.52 17.61; -0.69 8.52 17.29; -1.59 5.97 17.36; 3.13 6.81 40.26; -0.77 4.25 40.26; -0.14 0.80 39.85; -2.25 3.36 39.85; -3.31 4.84 39.34; 0.92 7.39 39.34; 2.35 6.27 38.57; 0.01 3.72 38.57; 4.01 5.54 38.12; -1.65 2.98 38.12; 0.72 8.91 36.85; 1.63 6.36 36.85; -2.39 3.03 36.45; 0.00 0.47 36.45; -0.93 1.91 35.74; -1.46 4.47 35.74; -0.01 3.36 35.05; 2.37 5.91 35.05; 1.63 7.70 34.70; 0.73 5.14 34.70; 3.09 6.00 33.34; -0.74 3.44 33.34; -0.01 0.12 32.99; -2.38 2.67 32.99; -3.30 4.12 32.28; 0.91 6.67 32.28; 2.37 5.56 31.57; -0.01 8.12 31.57; -0.74 4.79 31.21; -1.66 2.23 31.21; 0.72 8.20 29.87; 1.64 5.64 29.87; 2.37 7.43 29.51; -0.01 4.88 29.51; -0.93 1.20 28.80; -1.46 3.76 28.80; -0.01 7.76 28.09; 2.37 5.20 28.09; 1.64 6.99 27.74; -4.03 4.44 27.74; 3.09 5.29 26.39; -0.74 2.73 26.39; -0.01 4.52 26.03; 2.37 7.08 26.03; 1.45 8.52 25.33; 0.91 5.96 25.32; -2.38 4.85 24.61; -0.01 7.40 24.62; -0.74 4.08 24.26; 3.09 6.63 24.26; 0.72 7.49 22.92; -3.11 4.94 22.91; 2.37 6.72 22.56; -0.01 4.16 22.55; 3.82 5.61 21.85; -1.46 3.05 21.84; -0.01 7.05 21.16; -2.38 4.50 21.13; 1.64 6.28 20.80; 0.72 8.84 20.80; -1.66 4.57 19.42; -0.74 2.01 19.40; -0.03 3.79 19.05; 2.36 6.33 19.11; 1.46 7.80 18.41; 0.90 5.23 18.42; -2.46 4.22 17.69; 0.07 6.71 17.71; -0.79 3.30 17.19; 3.00 5.87 17.30; -1.87 3.70 6.00; 0.97 7.80 7.44; -1.88 3.71 9.07; 0.97 7.80 10.66; -1.87 3.71 12.22; 0.97 7.80 13.86; 0.13 9.78 15.41; 0.98 2.68 6.00; -0.93 1.66 7.44; 0.97 2.69 9.08; -0.92 1.67 10.66; 0.97 2.69 12.26; -0.91 1.63 13.85; -1.75 3.61 15.28; 1.93 5.75 6.00; 0.02 4.73 7.44; 1.92 5.76 9.07; 0.02 4.74 10.65; 1.92 5.77 12.24; 0.03 4.78 13.84; -1.07 6.75 15.37; 0.03 9.84 6.00; 2.87 3.71 7.44; 0.02 9.84 9.07; 2.87 3.71 10.66; 0.02 9.84 12.24; 2.87 3.74 13.89; 1.91 5.81 15.39; -0.92 6.77 6.00; -2.83 5.75 7.44; -0.93 6.78 9.07; -2.83 5.76 10.65; -0.94 6.79 12.24; -2.84 5.75 13.84; 0.95 2.76 15.49"}, "run_times": ["structure search with the learned potential PET-MAD and D3 (175 atoms): 388 s on 16 vCPUs (AMD EPYC).", "r²SCAN+rVV10 relaxation of the stack in our DFT code (175 atoms): 705 s on 32 vCPUs (AMD EPYC).", "r²SCAN+rVV10 gating of the stack with frozen ions in our DFT code (175 atoms): 935 s on 16 vCPUs (AMD EPYC).", "r²SCAN+rVV10 gating of the stack with relaxed ions in our DFT code (175 atoms): 4,948 s on 32 vCPUs (AMD EPYC).", "r²SCAN+rVV10 dielectric response of the bulk crystal in our DFT code (10 atoms): 32 s on 16 vCPUs (AMD EPYC)."]}